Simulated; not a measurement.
{"formula": "Tl2USnS4", "space_group": "P2/m", "property": "altermagnetism and spin splitting", "method": {"name": "r²SCAN+rVV10", "program": "dft", "known_error": "Its classing of a given order agreed with a second analysis for all 137 antiferromagnets in our tests, so it is as sure as the calculated order and structure."}, "notes": ["The values leave out spin–orbit coupling.", "The remaining notes are on the crystal's structure and ground state.", "A partly filled 5f shell has several states in r²SCAN, and a calculation can end in one that is up to 0.1 eV per atom above the lowest, with another gap and another ranking of the magnetic orders.", "The moments on uranium are the spins alone, without the orbital moment, which opposes the spin and is usually as large or larger. The real moments on uranium, and their order, may be quite different, or they may vanish.", "r²SCAN puts the filled 5f levels of uranium too high and the empty ones too low, so the real gap may be much wider than r²SCAN's. The ground state leaves out spin–orbit coupling, which may narrow or close its gap.", "r²SCAN+rVV10 can choose the wrong magnetic order, or give one to a crystal that really has none."], "structure": {"cell": {"a": 7.173, "b": 4.105, "c": 7.625, "beta": 107.54}, "sites": [["Tl", "1a", 0, 0, 0], ["Tl", "1e", 0.5, 0.5, 0], ["U", "1f", 0, 0.5, 0.5], ["Sn", "1g", 0.5, 0, 0.5], ["S", "2m", 0.2215, 0, 0.7009], ["S", "2n", 0.2445, 0.5, 0.2973]], "relaxed_in": "r²SCAN+rVV10", "starting_structure": "a calculated one from the Alexandria database"}, "values": {"is_altermagnet": false, "largest_spin_moment_within_a_sphere_μB": 1.92}, "ground_state": {"method": "r²SCAN+rVV10", "program": "dft", "energy_above_hull_meV_per_atom": 26, "magnetic_order": "antiferromagnetic"}, "notes_on_the_results": {"notes": ["In the calculated order, spins are parallel out to 4.11 Å, and opposed in all of the U–U pairs at 7.17 Å and in none at 7.63 Å. The real crystal's pattern can be another.", "It isn't an altermagnet, since a translation takes one spin's atoms to the other's, which makes the two spins' bands the same at every k-point. None of the orders that were searched is one."]}}